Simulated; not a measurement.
{"formula": "BaZnS2", "space_group": "Pnma", "property": "Bader charges", "method": {"name": "r²SCAN+rVV10, with Bader's analysis of the density", "program": "our DFT code", "known_error": "In our tests on over 100 crystals, our DFT code's and VASP's mean charges of an element differed by 0.01 e in the median, and by about 0.3 e at most, in perchlorates, where our DFT code's match a calculation with all the electrons."}, "notes": ["Sites are numbered by element in the order of the structure's list, and are given only where an element's atoms differ by 0.05 e or more.", "A Bader charge is not an oxidation state: in a salt it's usually smaller, and in an alloy it also counts how the atoms share the space.", "Our own script averages the atoms' charges, and gives any maximum of the density on a bond between two like atoms of a non-metal or metalloid to those atoms.", "The remaining notes are on the crystal's structure and ground state.", "The gap in r²SCAN+rVV10 is typically 20 to 30% too narrow, by our tests."], "caution": "The crystal's structure or ground state is in some doubt; see the notes after the results.", "structure": {"cell": {"a": 6.902, "b": 4.039, "c": 14.759}, "sites": [["Ba", "4c", 0.0511, 0.25, 0.1559], ["Zn", "4c", 0.3909, 0.25, 0.9362], ["S", "4c", 0.2206, 0.25, 0.5179], ["S", "4c", 0.2723, 0.25, 0.7955]], "relaxed_in": "r²SCAN+rVV10", "starting_structure": "a calculated one from the Alexandria database"}, "values": {"mean_charges_e": {"Ba": 1.48, "Zn": 0.92, "S": -1.2}, "charges_of_unlike_sites_e": {"S1": -1.17, "S2": -1.23}, "mean_basin_volumes_Å3": {"Ba": 26.9, "Zn": 14.1, "S": 30.9}}, "ground_state": {"method": "r²SCAN+rVV10", "program": "our DFT code", "energy_above_hull_meV_per_atom": 64, "magnetic_order": "none"}, "notes_on_the_results": {"notes": ["The remaining notes are on the crystal's structure and ground state.", "Another structure of this formula, one from OQMD in space group Pnma too but with its atoms arranged differently, lies 37 meV per atom below the crystal."]}, "run_times": {"this_property": ["Our DFT code, r²SCAN+rVV10 single point with Bader charges (16 atoms, 96 k-points): 15 s on 16 vCPUs (AMD EPYC)."]}}